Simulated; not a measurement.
{"formula": "Ca4ZrN4", "space_group": "P-1", "property": "quasiparticle band gap", "method": {"name": "G₀W₀ from r²SCAN, without phonons or spin–orbit coupling, but for the values that name the coupling", "program": "dft", "known_error": "In our tests on nine chalcogenides, nitrides and silicides of early transition metals, G₀W₀ from r²SCAN missed the measured gap by 0.15 eV on average, and was usually too wide."}, "notes": ["For the gap with spin–orbit coupling, each band edge is moved as the coupling moves it in r²SCAN.", "The DFT code gives the quasiparticle levels, and our own scripts extrapolate them in plane waves and k-points and interpolate them onto a denser mesh of k-points.", "Coordinates of k are in the reciprocal axes of the conventional cell."], "structure": {"cell": {"a": 6.119, "b": 6.119, "c": 9.286, "alpha": 84.52, "beta": 70.74, "gamma": 68.5}, "sites": [["Ca", "2i", 0.0379, 0.248, 0.4049], ["Ca", "2i", 0.2624, 0.2439, 0.9936], ["Ca", "2i", 0.3137, 0.7291, 0.8049], ["Ca", "2i", 0.4498, 0.263, 0.5743], ["Zr", "2i", 0.1074, 0.7202, 0.2348], ["N", "2i", 0.0761, 0.4883, 0.8019], ["N", "2i", 0.1853, 0.0139, 0.6154], ["N", "2i", 0.303, 0.5138, 0.3792], ["N", "2i", 0.3106, 0.8439, 0.0432]], "relaxed_in": "r²SCAN", "starting_structure": "a calculated one from the Materials Project"}, "values": {"band_gap_eV": 2.26, "gap_type": "indirect", "valence_top_at": "zone-boundary point k = (0.5, 0.5, 0.5)", "conduction_bottom_at": "Γ", "least_direct_gap_eV": 2.37, "least_direct_gap_at": "Γ", "numerical_error_eV": 0.07, "quasiparticle_weight_at_valence_top": 0.73, "quasiparticle_weight_at_conduction_bottom": 0.8, "gap_between_the_same_states_in_r²SCAN_eV": 1.63, "gap_between_the_same_states_with_bare_exchange_eV": 8.2, "band_gap_with_spin_orbit_eV": 2.26, "least_direct_gap_with_spin_orbit_eV": 2.37}, "ground_state": {"method": "r²SCAN", "program": "dft", "energy_above_hull_meV_per_atom": 0, "band_gap_eV": 1.63, "magnetic_order": "none"}, "notes_on_the_results": {"notes": ["On 24 k-points, with the screening and the empty bands cut off at 100 eV, G₀W₀'s gap is an unconverged 1.89 eV. Extrapolating the mesh, from 8 and 24 points, changes that by −0.01 eV. Extrapolating the basis, by runs with harder PAW files and cutoffs of up to 260 eV on a coarser mesh, and by a remainder that is fitted to higher cutoffs in small cells, changes it by +0.38 eV. The numerical error is about ±0.07 eV, mostly from the basis.", "Spin–orbit coupling changes r²SCAN's gap by under 0.02 eV."]}, "run_times": {"this_property": ["G₀W₀@r²SCAN quasiparticle energies with their ground state, 3 runs (18 atoms): from 20 s (4 k-points, 765 bands, 100 eV screening cutoff) to 40 s (4 k-points, 818 bands, 105 eV screening cutoff) on 4 vCPUs (AMD EPYC), summing to 93 s.", "G₀W₀@r²SCAN quasiparticle energies with their ground state, 2 runs (18 atoms): 26 s (4 k-points, 1,541 bands, 165 eV screening cutoff) and 41 s (24 k-points, 765 bands, 100 eV screening cutoff) on 16 vCPUs (AMD EPYC).", "G₀W₀@r²SCAN quasiparticle energies with their ground state (18 atoms, 4 k-points, 2,978 bands, 260 eV screening cutoff): 44 s on 60 vCPUs (AMD EPYC).", "r²SCAN single point with band energies (18 atoms, 32 k-points, bands at 13 k-points): 16 s on 4 vCPUs (AMD EPYC).", "r²SCAN+SOC single point with band energies (18 atoms, 32 k-points, with a search for the band edges over many further k-points): 28 s on 16 vCPUs (AMD EPYC).", "Together these used 77 vCPU-minutes."]}}